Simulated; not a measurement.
{"formula": "ZnGa2O4", "space_group": "Fd-3m", "property": "the gap in a hybrid that is tuned to an exact condition in this crystal", "method": {"name": "an optimally tuned hybrid, starting from the crystal as relaxed in r²SCAN", "program": "Our DFT code; Quantum ESPRESSO 7.5 and the patched development version 8.0dev_s227 for the tuning; Wannier90 4.0.3", "run_in": "an optimally tuned hybrid with spin–orbit coupling", "in_general": "It is a PBE-based variant of Wing et al.'s hybrid (arXiv:2012.03278). Exact exchange has a share 1/ε∞ at long range. At short range it is tuned until removing an electron from a valence Wannier function costs its level's depth. Elements beyond Ni bring spin–orbit coupling. On 16 simple solids' measured cells, ours missed measured gaps by 0.13 eV on average, 0.4 at worst, allowing for omitted zero-point motion. Quantum ESPRESSO gives the energies, Wannier90 the function, pydefect the images' term and our DFT code the bands. Our own scripts find the share and the function's level and spread, and take spin–orbit coupling and off-mesh edges from a simpler hybrid.", "caveats": ["With r²SCAN's permittivity in place of a hybrid's, this version's gaps lay 0.1 eV under the published method's on average in 16 solids, and 0.3 eV under at most."]}, "notes": ["The crystal as relaxed in r²SCAN was calculated, with no atom moved, in a hybrid based on PBE whose share of exact exchange changes smoothly with the distance between electrons, from one value to another, and is half-way at 1.3 Å. That distance, set by a range parameter of 0.2 per bohr, is held fixed. Quantum ESPRESSO and Wannier90 tuned the share, and our DFT code gave the bands."], "values": {"band_gap_by_the_optimally_tuned_hybrid_in_eV": 5.21, "excess_of_the_least_direct_gap_over_the_band_gap_by_the_optimally_tuned_hybrid_in_eV": 0.19, "tuned_share_of_exact_exchange_at_short_range_in_%": 25.9, "spread_of_the_Wannier_function_that_it's_tuned_on_in_Å²": 1.21}, "structure": {"origin_choice": 2, "cell": {"a": 8.328}, "sites": [["Zn", "8a", 0.125, 0.125, 0.125], ["Ga", "16d", 0.5, 0.5, 0.5], ["O", "32e", 0.2616, 0.2616, 0.2616]], "relaxed_in": "r²SCAN", "starting_structure": "a calculated one from the Materials Project"}, "notes_on_the_results": {"notes": ["At long range the share is 26.0%, the inverse of the electronic permittivity, which by perturbation theory in r²SCAN is 3.85.", "The share at short range was tuned on a Wannier function of the topmost isolated valence bands (17 per formula unit). Of the functions nearest to O, which make up 94% of the levels near the valence top, it had the highest mean level in a first trial. Its centre is at O, and its spread is 1.21 Å².", "In exact theory, taking an electron out of the highest filled level costs just that level's depth. A solid's bands are too spread out to show whether a hybrid obeys this, so it is asked of the function. In a cell of 56 atoms, with 0.64 eV added for the hole's periodic images, taking the electron out cost 0.04 eV more than the depth at a share of 25%, and 0.17 eV less than the depth at a share of 30%. A straight line through those gives the tuned share, 25.9%. An error of a tenth in the images' term would move that by 1.6 points.", "Band gap in the tuned hybrid, with spin–orbit coupling: 5.21 eV, indirect, from a point near k = (0.54, 0.54, 0) to Γ. The least direct gap is 5.40 eV, at Γ. Without the coupling the band gap is the same. Here k is in the reciprocal axes of the conventional cell."]}, "run_times": {"this_calculation": ["Our DFT code, r²SCAN DFPT permittivity and Born charges with their ground state (14 atoms, 4×4×4 k-mesh, 6×6×6 k-mesh for the field's response in a reduced basis): 2.1 min on 4 vCPUs (Intel Xeon).", "pydefect, image-charge correction: 3 s on 4 vCPUs (Intel Xeon).", "Our DFT code, PBE-based global hybrid single point with band energies (14 atoms, 4×4×4 k-mesh, bands at 1 k-point): 15 s on 16 vCPUs (AMD EPYC).", "Our DFT code, range-separated hybrid single point (14 atoms, 4×4×4 k-mesh): 11 s on 16 vCPUs (AMD EPYC).", "Our DFT code, r²SCAN+SOC single point with band energies (14 atoms, 4×4×4 k-mesh, with a search for the band edges over many further k-points): 60 s on 16 vCPUs (Intel Xeon).", "Our DFT code, PBE-based global hybrid+SOC single point with band energies (14 atoms, 4×4×4 k-mesh, bands at 2 k-points): 3.2 min on 16 vCPUs (AMD EPYC)."]}}